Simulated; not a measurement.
{"material": "amorphous Ti₀.₆Si₀.₄O₂ on monolayer MoSe₂", "family": "amorphous insulators on monolayer channels", "design": {"channel": "MoSe2", "host": "Ti", "guest": "Si", "share": 0.4, "nitrogen": 0}, "what": "band alignment of amorphous Ti₀.₆Si₀.₄O₂ and monolayer MoSe₂, as the mean of 16 stacks", "method": "A stack is periodic, with one perfect trigonal prismatic sheet of 12 formula units between the two faces of a film of the insulator. The film was melted and quenched alone by the learned potential PET-MAD, with every mass set to 25 u, and four hydrogens on each face, which extra anions balance (two H₂O in an oxide). Restraints kept it within 21 Å, the anions apart, and each hydrogen on an anion near its face. That potential, with D3's dispersion, laid the sheet on the film and set the stack's height. Then r²SCAN+rVV10 relaxed its atoms for up to about eight steps at Γ, and r²SCAN at one other k-point lined up the sheet and the film's middle by the potentials at their atoms. The insulator's edges are medians over 6 cells of the glass alone, which PET-MAD quenched and r²SCAN relaxed. They are from PBE0 with 1/ε∞ of exact exchange, in one snapshot of PET-MAD's zero-point and 300 K vibrations. The sheet is cut from the 2H crystal, as r²SCAN+rVV10 relaxes that. Its edges are the free sheet's in HSE06, each moved as spin–orbit coupling moves r²SCAN's. The code is our DFT code, but for the crystal, the spin–orbit shifts and the glass's ε∞, which are VASP's. The optical permittivity is from r²SCAN in VASP.", "check_against_measurements": {"summary": "This method failed its check, against 20 barriers for holes by photoemission on MoS₂ and WS₂ of one or more layers. A change of insulator was 1.31 eV off (root mean square), where 0.5 was allowed and predicting no change gives 1.28. The values were 1.0 eV off, and the worst, one each of TiO₂ and ZnO, 2.5 eV. Three changes of channel on silica were 0.95 eV off, against 0.57. Six conduction edges by internal photoemission were from 0.4 eV too low to 1.4 eV too high. These figures are from before hydrogen was tethered to the anions in the melt. The channel's gap, which the barrier for electrons subtracts, is unchecked, as are the density, the permittivity and the bonds.", "properties": {}}, "caveats": ["The barriers rest on the dipoles of the film's faces, which the potential and the assumed amount of hydrogen set, and the standard errors leave that out. The potential feels no long-range field, and nothing keeps a film unpolarised. So a stack's barriers are for the film's middle, between faces whose own can differ by 2 eV. An insulator that is grown on a sheet may meet it quite differently, and its screening of the sheet's gap isn't included.", "A stack has a gap if r²SCAN gives it over 0.3 eV at its one k-point. The others are averaged in, and the mean is unsound if they are the majority.", "By our own rule, a cell is partly crystallised if its cations' strongest Bragg peak is over half a perfect crystal's. Glassy ones have 0.15 to 0.4 of it, and some lie between.", "The hybrid's gaps of these glasses can miss those of real films by about 2 eV either way. Silica's is 9.9 eV against a measured 8.9 (Afanas'ev and Stesmans, 2000).", "The quick quench leaves defects in some films, such as molecules of water, or silicon with under four anions."], "percent_of_stacks_with_a_gap": 93.75, "channel_gap_ev": 1.799, "values": {"electron_barrier_ev": 0.652, "hole_barrier_ev": 3.668, "insulator_gap_ev": 6.119, "density_g_cm3": 2.701, "optical_permittivity": 3.243}, "standard_errors_of_sampling": {"electron_barrier_ev": 0.117, "hole_barrier_ev": 0.123, "insulator_gap_ev": 0.179, "density_g_cm3": 0.052, "optical_permittivity": 0.07}, "standard_deviation_between_stacks_ev": 0.312, "with_the_glass_edges_from": {"r2scan": {"electron_barrier_ev": -0.396, "hole_barrier_ev": 2.296}, "hse06": {"electron_barrier_ev": 0.102, "hole_barrier_ev": 3.034}, "dielectric_dependent_pbe0_at_rest": {"electron_barrier_ev": 0.688, "hole_barrier_ev": 3.801}}, "partly_crystallised_but_counted_with_the_rest": {"stacks": "0 of 16", "cells_of_the_glass": "0 of 6"}, "estimate_for_four_sheets": {"how": "No such stack was calculated. Four free sheets' edges are placed by the potentials at their outermost sheet's atoms, in the monolayer's line-up. They are from a 6×6 k-mesh, which can widen the gap by about 0.1 eV.", "electron_barrier_ev": 0.691, "hole_barrier_ev": 3.889, "channel_gap_ev": 1.539}, "definitions": "The barrier for holes is the channel's valence edge less the insulator's, and that for electrons is the insulator's conduction edge less the channel's. By our own rule, the glass's valence edge passes over one filled level for every 20 anions, which in oxides usually puts it 0.2 to 0.7 eV under the highest, and with nitrogen can put it further. Its conduction edge passes over up to as many empty levels that are spread over fewer than ten atoms.", "run_times": ["r²SCAN and HSE06 on the channel in our DFT code, 2 runs (3 to 12 atoms): 10 to 58 s each on 16 vCPUs (AMD EPYC).", "melt, quench and vibrations of the glass with PET-MAD, 6 runs (105 atoms): 3,016 to 3,149 s each on 4 vCPUs (AMD EPYC).", "r²SCAN relaxation of the glass in our DFT code, 6 runs (105 atoms): 225 to 812 s each on 16 vCPUs (AMD EPYC, Intel Xeon).", "levels of the glass in our DFT code, once with HSE06 and twice with dielectric-dependent PBE0, 6 runs (105 atoms): 251 to 456 s each on 16 vCPUs (AMD EPYC, Intel Xeon).", "melt and quench of the film with PET-MAD, 16 runs (141 atoms): 1,020 to 3,281 s each on 4 vCPUs (AMD EPYC, Intel Xeon).", "relaxation of the sheet on the film with PET-MAD and D3, 16 runs (177 atoms): 425 to 999 s each on 4 vCPUs (AMD EPYC).", "r²SCAN+rVV10 relaxation of the stack in our DFT code, 16 runs (177 atoms): 89 to 363 s each on 16 vCPUs (AMD EPYC, Intel Xeon)."]}